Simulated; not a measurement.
{"formula": "EuIr4In2Ge4", "space_group": "I-42m", "property": "refractive index and optical absorption", "method": {"name": "r²SCAN by independent particles, moved to HSE06's gap, without excitons, local fields, phonons or spin–orbit coupling", "program": "dft", "known_error": "In our test on PbTe, whose gap spin–orbit coupling nearly closes, this method falsely made it a solar cell of 28% efficiency."}, "notes": ["Spin–orbit coupling, which is left out, may change the gap and this spectrum.", "The onsets share the error of HSE06's gap. In our tests on three rock-salt chalcogenides of divalent europium, HSE06's gap was 1 to 1.5 eV narrower than the measured one, and we have no test on its other compounds.", "The remaining notes are on the crystal's structure and ground state.", "r²SCAN puts Eu's filled 4f levels too high, which narrows the gap of a compound of divalent Eu or closes it, and its volume can be 5% too small.", "In an intermetallic compound, boride, carbide or silicide of a transition metal, the gap in r²SCAN can be too wide as well as too narrow.", "r²SCAN can choose the wrong magnetic order, or give one to a crystal that really has none."], "caution": "Some of these results are doubtful; see the notes after them.", "values": {"refractive_index_at_long_wavelengths": 4.45, "electronic_permittivity": 19.8, "refractive_index_at_589_nm": 4.23, "refractive_index_at_589_nm_by_polarisation": {"across c": 4.35, "along c": 3.98}, "birefringence_at_long_wavelengths": 0.196, "birefringence_at_589_nm": 0.376, "abbe_number": null, "onset_of_direct_absorption_at_1_per_μm_eV": 0.82, "onset_above_band_gap_eV": 0.48, "onset_of_direct_absorption_at_10_per_μm_eV": 0.91, "direct_absorption_at_589_nm_per_μm": 25, "efficiency_of_an_ideal_solar_cell_0.5_μm_thick_by_direct_absorption_percent": 5.1}, "structure": {"cell": {"a": 6.941, "c": 8.714}, "sites": [["Eu", "2a", 0, 0, 0], ["Ir", "8i", 0.1592, 0.1592, 0.3978], ["In", "4c", 0, 0.5, 0], ["Ge", "8i", 0.1817, 0.1817, 0.694]], "relaxed_in": "r²SCAN", "starting_structure": "a calculated one from the Materials Project"}, "ground_state": {"method": "r²SCAN", "program": "dft", "energy_above_hull_meV_per_atom": 0, "magnetic_order": "antiferromagnetic"}, "notes_on_the_results": {"notes": ["Spin–orbit coupling takes much of r²SCAN's gap, so this spectrum, which lacks it, may be far from the real one.", "Every transition is moved up by 0.57 eV, which makes the least direct gap 0.81 eV, as in HSE06. The band gap in HSE06 is 0.34 eV, and without phonons nothing is absorbed between the two.", "The transition across r²SCAN's least direct gap is forbidden or nearly so: its Kane energy 2|p|²/m is under 0.01 eV. The first transition at that point whose mean Kane energy is 1 eV or more lies 2.43 eV higher. But absorption is strong just above that gap, so the transition across the least direct gap doesn't describe the edge.", "The polarisations' onsets lie close together: their spread, from where one reaches 1 per μm to where all do, is 0.02 eV.", "Up to 8 eV, the mean ε₂, smoothed, has peaks of 10 at 1.0 eV, 22 at 3.2 eV and 21 at 3.8 eV.", "Light of 589 nm lies above the direct gap, so the index there is the real part of a complex one, which we haven't tested and which can change fast with the wavelength. The mean index doesn't rise from 656 nm to 486, where it is 4.37 and 4.36, so it has no Abbe number.", "Sunlight (AM1.5G) offers 68.1 mA/cm² above the band gap of 0.34 eV, of which a film 500 nm thick on a mirror, with no reflection at its front, absorbs 53.3 by direct transitions. With only the radiative loss of a perfect absorber with that gap, a film's efficiency would be 5.1%. That is as uncertain as the absorption near the edge.", "The shift exceeds the gap that it corrects, so the strength of the absorption near the edge is uncertain. Where that absorption is strong, the index is uncertain too, even at long wavelengths. In a magnet one shift for all transitions is crude, and those within an ion's own shell, which colour many such crystals, are missing. If p, d or f levels of Ir form a band edge, spin–orbit coupling mixes them, which can brighten a weak or forbidden transition, though not one that parity forbids. r²SCAN misplaces the f levels of Eu, so the transitions from or to them are unreliable."]}, "run_times": {"this_property": ["HSE06 single point with band energies, 3 runs (22 atoms, 3×3×3 k-mesh, spin-polarised): from 69 s (bands at 8 k-points) to 3.4 min (bands at 18 k-points) on 32 vCPUs (AMD EPYC), summing to 7.7 min.", "PBEsol+U single point, 2 runs (22 atoms, 8 k-points, spin-polarised): 10 to 11 s each on 4 vCPUs (AMD EPYC).", "PBEsol+U search for the lowest filling of the orbitals (22 atoms, 8 k-points, spin-polarised, light settings): 43 s on 4 vCPUs (Intel Xeon).", "HSE06 single point with band energies (22 atoms, 3×3×3 k-mesh, bands at 8 k-points, spin-polarised): 7.3 min on 32 vCPUs (AMD EPYC).", "r²SCAN single point with independent-particle optics, 2 runs (22 atoms, 216 k-points, spin-polarised): 2.1 min (1 k-point for the optics, 91 empty bands) and 34 min (146 empty bands) on 16 vCPUs (AMD EPYC).", "Together these used 18 vCPU-hours."]}}